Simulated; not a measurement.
{"formula": "BaAu2O2", "space_group": "I4_1/amd", "property": "infrared spectrum", "method": {"name": "r²SCAN, from the harmonic vibrations at Γ and the Born charges", "program": "dft", "known_error": "In our tests of r²SCAN on 200 measured infrared and Raman lines of 41 crystals, half of the frequencies were within 1.6% and nine in ten within 7%, soft ones worst, but no intensity was compared with a measurement."}, "notes": ["Only a few kinds of bond are examined in naming a mode's motion, so it may also stretch others.", "The lines are at their harmonic, transverse frequencies. Stability away from Γ wasn't calculated. Intensities are areas, averaged over directions and for a mole of the formula as it's written. A relative one has the largest as 100, and is null where symmetry forbids the line. Brackets give the direction of the field that is absorbed. Only the main shares of the kinetic energy are given.", "The values leave out spin–orbit coupling.", "The remaining notes are on the crystal's structure and ground state.", "In our tests on compounds of Rh, Ir, Pd, Pt or Au with oxygen or a halogen, the gap in r²SCAN was typically 30 to 50% narrower than HSE06's, which may itself be too wide.", "With spin–orbit coupling a gap in r²SCAN is usually too narrow, so it needn't be nearer the real one than the gap without."], "caution": "Some of these results are doubtful; see the notes after them.", "values": {"infrared_active_lines": 8, "strongest_line_cm-1": 515, "its_intensity_km_per_mol": 750, "total_intensity_km_per_mol": 1912, "highest_polar_longitudinal_frequency_cm-1": 581, "lines": [{"frequency_cm-1": 28, "symmetry": "Eg", "relative_intensity": null, "raman_active": true, "kinetic_energy": "O 80%, Ba 20%"}, {"frequency_cm-1": 42, "symmetry": "Eu (⊥ c)", "relative_intensity": 5, "raman_active": false, "kinetic_energy": "Au 67%, Ba 31%"}, {"frequency_cm-1": 60, "symmetry": "Eu (⊥ c)", "relative_intensity": 17, "raman_active": false, "kinetic_energy": "Au 54%, Ba 42%"}, {"frequency_cm-1": 70, "symmetry": "B2u", "relative_intensity": null, "raman_active": false, "kinetic_energy": "Au 96%"}, {"frequency_cm-1": 75, "symmetry": "A1u", "relative_intensity": null, "raman_active": false, "kinetic_energy": "Au 100%"}, {"frequency_cm-1": 79, "symmetry": "B1u", "relative_intensity": null, "raman_active": false, "kinetic_energy": "Au 100%"}, {"frequency_cm-1": 81, "symmetry": "Eu (⊥ c)", "relative_intensity": 1, "raman_active": false, "kinetic_energy": "Au 91%"}, {"frequency_cm-1": 86, "symmetry": "Eg", "relative_intensity": null, "raman_active": true, "kinetic_energy": "Ba 80%, O 20%"}, {"frequency_cm-1": 92, "symmetry": "A2u (∥ c)", "relative_intensity": 5, "raman_active": false, "kinetic_energy": "Ba 57%, Au 43%"}, {"frequency_cm-1": 125, "symmetry": "B1g", "relative_intensity": null, "raman_active": true, "kinetic_energy": "Ba 100%"}, {"frequency_cm-1": 142, "symmetry": "B2u", "relative_intensity": null, "raman_active": false, "kinetic_energy": "Au 94%"}, {"frequency_cm-1": 148, "symmetry": "A2u (∥ c)", "relative_intensity": 10, "raman_active": false, "kinetic_energy": "Au 76%, Ba 19%"}, {"frequency_cm-1": 246, "symmetry": "Eu (⊥ c)", "relative_intensity": 21, "raman_active": false, "kinetic_energy": "O 92%"}, {"frequency_cm-1": 500, "symmetry": "B1g", "relative_intensity": null, "raman_active": true, "kinetic_energy": "O 100%", "motion": "stretches Au–O"}, {"frequency_cm-1": 507, "symmetry": "Eg", "relative_intensity": null, "raman_active": true, "kinetic_energy": "O 100%", "motion": "stretches Au–O"}, {"frequency_cm-1": 514, "symmetry": "A1g", "relative_intensity": null, "raman_active": true, "kinetic_energy": "O 100%", "motion": "stretches Au–O"}, {"frequency_cm-1": 515, "symmetry": "Eu (⊥ c)", "relative_intensity": 100, "raman_active": false, "kinetic_energy": "O 90%", "motion": "stretches Au–O"}, {"frequency_cm-1": 521, "symmetry": "A2u (∥ c)", "relative_intensity": 95, "raman_active": false, "kinetic_energy": "O 89%", "motion": "stretches Au–O"}, {"frequency_cm-1": 537, "symmetry": "B2u", "relative_intensity": null, "raman_active": false, "kinetic_energy": "O 90%", "motion": "stretches Au–O"}]}, "structure": {"origin_choice": 2, "cell": {"a": 6.006, "c": 10.615}, "sites": [["Ba", "4a", 0, 0.75, 0.125], ["Au", "8d", 0, 0, 0.5], ["O", "8e", 0, 0.25, 0.121]], "relaxed_in": "r²SCAN", "starting_structure": "a calculated one from the Open Quantum Materials Database"}, "ground_state": {"method": "r²SCAN", "program": "dft", "energy_above_hull_meV_per_atom": 77, "magnetic_order": "none"}, "notes_on_the_results": {"notes": ["By symmetry, the optical modes are A1g + 2B1g + 3Eg, seen in Raman spectra alone; 3A2u + 5Eu, seen in infrared spectra alone; and A1u + B1u + 3B2u, seen in neither.", "The second strongest line, at 521 cm⁻¹, is 95% as strong as the strongest, so a small error could make them change places.", "The Born charges, as means over directions and each element's atoms, are 3.11 for Ba, 0.50 for Au and −2.05 for O. A line's dipole needn't follow from the mean Born charges, since their principal values run from −0.70 to 2.08 for Au and from −2.46 to −1.26 for O.", "The lowest vibration at Γ, at 28 cm⁻¹, is too near zero to tell whether the crystal would distort.", "The remaining notes are on the crystal's structure and ground state.", "The crystal's relaxation began in space group C2/c with 10 atoms in the primitive cell, and ended within 0.03 Å of the higher symmetry of space group I4_1/amd."]}, "run_times": {"this_property": ["r²SCAN DFPT Γ-point phonons, permittivity and Born charges with their ground state (10 atoms, 75 k-points, further k-points of its own for the field's response): 76 s on 16 vCPUs (Intel Xeon)."]}}